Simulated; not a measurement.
{"formula": "K2BO3", "space_group": "P6_3/mmc", "property": "magnetic ground state among collinear orders", "method": {"name": "r²SCAN", "program": "dft", "known_error": "On insulators without a U in our tests, it told rightly whether a magnet has a net moment or is an antiferromagnet in 124 of 135, missed measured ordered moments by 0.4 μB on average, and gave an order to 9 of 22 that really have none. Its competing phases and elements may have used any of our builds. Put on one zero, their energies agreed within 0.13 meV per atom in nine of ten, but about one magnetic run in fifty ended in another state."}, "notes": ["The moments are spins alone, and a site's is that within a sphere whose radius is about 0.4 of its atom's shortest bond."], "caution": "Some of these results are doubtful; see the notes after them.", "values": {"magnetic_order": "antiferromagnetic", "kind_of_order_is_decided_in_this_method": true, "net_moment_μB_per_formula_unit": 0.0, "site_moments_μB": {"O": [0.22, -0.22]}, "list_of_orders": [{"order": "the ground state's order (spins opposed in 2/3 of the O–O pairs at 3.55 Å and 2/3 at 3.99 Å)", "energy_meV_per_magnetic_atom": -0.7}, {"order": "spins opposed in 2/3 of the O–O pairs at 3.55 Å and 1/3 at 3.99 Å", "energy_meV_per_magnetic_atom": -0.7}, {"order": "spins opposed in none of the O–O pairs at 3.55 Å and all at 3.99 Å", "energy_meV_per_magnetic_atom": -0.1}, {"order": "spins opposed in none of the O–O pairs at 3.55 Å and half at 3.99 Å", "energy_meV_per_magnetic_atom": 0.0}, {"order": "parallel spins", "energy_meV_per_magnetic_atom": 0}]}, "structure": {"cell": {"a": 5.904, "c": 6.846}, "sites": [["K", "2a", 0, 0, 0], ["K", "2c", "1/3", "2/3", 0.25], ["B", "2d", "1/3", "2/3", 0.75], ["O", "6h", 0.7994, 0.5988, 0.25]], "relaxed_in": "r²SCAN", "starting_structure": "a calculated one from the Alexandria database"}, "ground_state": {"method": "r²SCAN", "program": "dft", "energy_above_hull_meV_per_atom": 68}, "notes_on_the_results": {"notes": ["By their coarse meshes of k-points, the list's energies can be several meV off.", "Spins are parallel out to 2.35 Å, and opposed in 2/3 of the O–O pairs at 3.55 Å and in 2/3 at 3.99 Å.", "This is the lowest state found from 14 collinear starts. The list's distances and energies, per O, are from rougher runs with fewer k-points, on the structure relaxed from parallel spins. With the full k-points, and relaxed only where that promised a gain, this state lies 0.7 meV per O below parallel spins. Relaxing this order promised next to no gain, so its structure is the one to which the parallel start relaxed. The list leaves out the state without moments, which lies at +111.", "Where a spin is spread over several atoms, as here, the gap in r²SCAN was typically about half of HSE06's in our tests."]}}